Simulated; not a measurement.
{"film": "amorphous InGaZnO₄ of low density (4.75 g/cm³)", "defect": "one H in an oxygen vacancy", "method": "Plane-wave PAW DFT in VASP 6.6.1, with the potentials In_d, Ga_d_GW, Zn, O and H, at 450 eV, in a periodic amorphous cell of about 72 metal atoms, made self-consistent at the one k-point (¼, ¼, ¼). Each run begins with a rough one in PBEsol, which in a charged cell gives a BRMIX warning, as it starts from neutral atoms. Every run is a single point at a structure that r²SCAN relaxed in our DFT code, in a cell that a learned potential had quenched. A defect's structure is a minimum from a search about one site. It needn't be the lowest there, nor its charge the stable one. The cell has one defect for about 100 O, and a uniform background cancels any charge. Its O are matched to the perfect film's by the least movement, which also names any vacant site, and a distance from the defect is from the nearest of that site and its H. r²SCAN and LAK are meta-GGAs, and HSE06 is a screened hybrid. A quadrupole coupling, as NMR sees it, is C_Q = eQV_zz/h, where V_zz is the largest principal value in size of the electric field gradient at the nucleus, with the atoms at rest and no spin. η is that tensor's asymmetry, from 0 to 1, and near 1 the sign of C_Q means little. Q is 2.85783 for ²H, −25.58 for ¹⁷O, 772 for ¹¹⁵In, 107 for ⁷¹Ga and 122 for ⁶⁷Zn, in mb (Pyykkö, Mol. Phys. 116, 1328, 2018), the last good to 8%. The cores are frozen, so their polarisation is left out. The atoms described are any H, any hydroxyl's O, the nearest metal to any H on metal and, where electrons are trapped, the nearby metal or pair of metals whose spheres gain most s electrons in r²SCAN. Beside an H, those must also match the metals that hold the electrons in our DFT code. If that leaves no O or no metal, the most changed one is added, which is that within 4 Å whose 1s level the defect moves most, up or down. In, Ga and Zn count as bonded to O within 2.65, 2.35 and 2.5 Å, and to H within 2.45, 2.2 and 2.25, and H to O within 1.3.", "film's_making": "The film is modelled by 8 cubic, periodic and stoichiometric cells of 168 atoms, with no surface and no hydrogen of their own. A learned potential cooled each from a melt, at 10 K/ps from 1,900 to 700 K, in a swollen box that it then released, which left it less dense, with wider voids. r²SCAN relaxed the cells to zero pressure, though a cube keeps a shear stress of about 1 GPa, and aged them: it put a vacancy (neutral, and +2) or a proton at each O, or a hydride beside each metal atom, relaxed, undid that and relaxed again, and kept any form that was over 0.04 eV lower with no O–O or metal–metal bond. A wider search can still find lower ones. A sputtered or ALD film isn't made so, and its structure may differ.", "known_errors": "Against PySCF's r²SCAN with all electrons in 11 small molecules, the gradients at In, Ga and Zn were on average 10 to 12% too small with the usual potentials, and 2 to 4% with semicore ones, which free the next s and p shells. With either they were about 4% too small at O, and 3% too large at H. In four cells of amorphous InGaZnO₄, semicore potentials raised In's by 10%, Ga's by 9% and Zn's by 4%. No value here is corrected for that. In five defects' cells with the usual potentials, a cutoff of 600 eV or four k-points moved an element's in r²SCAN by under 1% on average. No larger cell was tried, and no second code has repeated a film.", "lab_check": "Against seven measured couplings of Zn, Ga and O in crystalline oxides and hydroxides, r²SCAN's median miss was 20%, which misses our bar of 15%, LAK's 20% and HSE06's 18%. r²SCAN's were 20 to 26% too small at three Ga, 43% at the one Zn, and up to 17% too large at three O. With semicore potentials, which we tried afterwards, its median miss was 18%. We found none at In or H, or in a film.", "series": "Quadrupole couplings: single H atoms in oxygen vacancies in amorphous InGaZnO₄ of low density (4.75 g/cm³)", "cell": {"name": "cell 1, site 149", "atoms_with_no_defect": "In24 Ga24 Zn24 O96", "side_Å": 13.92, "film's_density_g/cm³": 4.75}, "charge": "+1", "hydrogen_is": "H on metal", "metals_about_the_vacant_site_in_the_perfect_film": "In2Zn", "atoms_within_4_Å_of_the_defect_or_described_below,_by_their_numbers_in_this_cell,_xyz_in_Å": "the vacant site: -0.03 0.31 -0.28; H 167: 0.00 0.00 0.00; In 1: 0.50 -0.31 -1.72; In 17: -1.46 -1.49 0.27; O 152: -0.14 -2.40 -1.23; O 161: 1.66 1.47 -2.09; O 113: -2.72 -0.03 -0.85; O 145: -1.24 0.10 -2.94; Ga 39: -2.13 1.58 -2.13; O 133: -2.43 -0.51 1.87; O 125: -0.05 -2.77 1.65; Zn 51: 1.57 3.02 -1.10; O 84: -2.44 2.65 -0.61; O 147: 0.22 3.84 -0.16; In 6: -3.33 1.20 0.84; O 111: 1.93 -1.00 -3.01; O 81: -1.03 2.99 -2.90; Zn 65: -3.04 -1.03 -2.48", "about_this_form": ["The perfect film here is a lower form of the cell, to which the search for this defect led."], "nuclei": [{"nucleus": "²H of atom 167", "is": "an H on metal", "neighbours_(and_how_many_O_each_metal_has)": "In at 1.82 Å (4 O), In at 2.11 Å (5 O); nearest O at 2.71 and 2.85 Å", "C_Q_MHz": {"r²SCAN": 0.038, "LAK": 0.04, "HSE06": 0.039}, "η": {"r²SCAN": 0.63, "LAK": 0.63, "HSE06": 0.63}}, {"nucleus": "¹⁷O of atom 147", "is": "the most changed O within 4 Å", "neighbours_(and_how_many_O_each_metal_has)": "Zn at 1.80 Å (3 O), Zn at 1.84 Å (3 O), In at 2.13 Å (6 O)", "from_the_defect_Å": 3.55, "in_the_perfect_film": "Zn at 1.84 Å (3 O), Zn at 1.87 Å (3 O), In at 2.09 Å (6 O)", "moved_from_there_Å": 0.17, "in_the_perfect_film_in_r²SCAN": {"C_Q_MHz": 5.01, "η": 0.13}, "C_Q_MHz": {"r²SCAN": 3.98, "LAK": 3.61, "HSE06": 4.16}, "η": {"r²SCAN": 0.55, "LAK": 0.6, "HSE06": 0.49}}, {"nucleus": "¹¹⁵In of atom 1", "is": "the nearest metal to an H on metal", "neighbours": "O at 2.04, 2.16, 2.16 and 2.24 Å; H at 1.82 Å; nearest metal In at 3.04 Å", "from_the_defect_Å": 1.66, "in_the_perfect_film": "O at 1.99, 2.03, 2.09 and 2.09 Å; nearest metal In at 3.00 Å", "moved_from_there_Å": 0.46, "in_the_perfect_film_in_r²SCAN": {"C_Q_MHz": -261, "η": 0.21}, "C_Q_MHz": {"r²SCAN": -298, "LAK": -296, "HSE06": -313}, "η": {"r²SCAN": 0.64, "LAK": 0.62, "HSE06": 0.65}}], "other_atoms_within_4_Å": {"columns": "the atom (and its neighbours), its distance from the defect in Å, C_Q in MHz in the perfect film in r²SCAN, the same here in r²SCAN, LAK and HSE06, and η here in r²SCAN", "rows": ["In 17 (5 O and 1 H, was 6 O) 2.11 186 200 197 212 0.68", "O 152 (In3Zn) 2.71 2.98 -2.11 -1.99 -2.20 0.60", "O 161 (In2Zn) 2.74 4.80 5.13 4.64 5.33 0.35", "O 113 (In2GaZn) 2.77 2.78 3.19 2.83 3.36 0.53", "O 145 (InGaZn2) 2.93 2.80 3.04 2.95 3.16 0.15", "Ga 39 (5 O) 3.07 13.4 -16.5 -16.6 -17.3 0.24", "O 133 (In3) 3.11 5.76 5.73 5.21 6.00 0.67", "O 125 (In2Zn2) 3.22 2.66 2.83 2.62 2.90 0.17", "Zn 51 (3 O) 3.25 51.1 56.7 57.5 57.7 0.34", "O 84 (In3Ga) 3.38 2.42 2.57 2.44 2.64 0.33", "In 6 (5 O) 3.59 335 351 342 372 0.24", "O 111 (In2Ga) 3.61 5.77 4.58 4.06 4.87 0.58", "O 81 (InGa2) 3.88 4.86 5.33 4.94 5.57 0.53", "Zn 65 (4 O) 3.96 33.3 33.1 33.8 33.8 0.38"]}, "run_times": ["r²SCAN ground state, with core levels and field gradients, in VASP, 2 runs (168 atoms): 582 to 683 s each on 16 vCPUs (Intel Xeon).", "LAK ground state, with core levels and field gradients, in VASP (168 atoms): 598 s on 16 vCPUs (AMD EPYC).", "HSE06 ground state, with core levels and field gradients, in VASP (168 atoms): 2,862 s on 16 vCPUs (Intel Xeon)."]}